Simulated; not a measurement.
{"material": "amorphous As₁₇Se₈₃", "family": "infrared chalcogenide glasses", "design": {"base": "Se", "second": "As", "second_percent": 17, "third": null, "third_percent": 0, "fourth": null, "fourth_percent": 0}, "nominal_atomic_percent": {"As": 17.0, "Se": 83.0}, "method": "One cell of this glass, which learned potentials quenched from the melt and DFT then relaxed. One cell's values scatter about the glass's. The melts were cooled under a load, which was chosen to bring six trial glasses near their measured densities. So fast a quench leaves more disorder than a real glass has, and the composition may really crystallise or unmix. VASP then calculated the cells in r²SCAN+rVV10 at one k-point, without spin. A learned potential proposes how the ions follow a strain or a field, and directions in which it slides are pinned. That can leave one cell's modulus a fifth too high. The moduli are Voigt's averages, an upper bound. Neighbours are counted within 0.4 Å of the sum of their covalent radii but not across four-membered rings, and their means are over the atoms. The mean bond length averages each kind of bond's median. The formation energy is from the elements' crystals and molecules, with no correction. The electrons' responses are plain r²SCAN's. The spectrum is of independent electrons on a finer mesh, with the empty bands raised by HSE06's shift. Tauc's line is fitted where α is 100,000 to 400,000 per cm. The index is at 1550 nm, from that spectrum alone. The index leaves out the defects' absorption, below the Tauc gap or under 0.25 eV in r²SCAN. A nearly gapless cell's index can be a fifth from the others'.", "check_against_measurements": {"summary": "Against measurements on chalcogenide films and glasses, this method's mean error, and its root-mean-square error in a change, were: density 3% low and 4% (32 cases, and 1 with no value); Young's modulus 14% low and 20% (32 cases); index 7% high and 11% (18 cases); dielectric constant κ 4% high and 24% (8 cases, and 2 with no value); Tauc gap 22% low and 29% (27 cases). Over amorphous materials of all sorts, they were 1% high and 2% for 50 bond lengths, and 1% high and 13% for 53 coordination numbers. Between like materials the Tauc gap did no better than predicting no change. There were too few cases to judge dielectric constant κ. No formation energy or thermal conductivity was compared.", "properties": {"density": {"bar": "met", "least_change_taken_as_resolved": "10%"}, "Young's modulus": {"bar": "missed, with an error in a change of 20%, against a bar of 13% and 44% for predicting no change", "least_change_taken_as_resolved": "22%"}, "refractive index": {"bar": "missed, with an error in a change of 11%, against a bar of 3.5% and 22% for predicting no change", "least_change_taken_as_resolved": "13%"}, "mean bond length": {"bar": "missed, with an error in a change of 2.7% among films, against a bar of 2% and 22% for predicting no change", "least_change_taken_as_resolved": "4%"}, "mean coordination number": {"bar": "missed, with an error in a change of 13% (15% among films), against a bar of 10% and 69% for predicting no change", "least_change_taken_as_resolved": "17%"}}, "failed": {"Tauc gap, between like materials": "an error in a change of 29%, against a bar of 9% and 24% for predicting no change"}}, "atoms_in_the_cell": {"As": 16, "Se": 81}, "density_g_per_cm3": 4.256, "youngs_modulus_gpa": 13.606, "mean_coordination": 2.165, "mean_bond_length_angstrom": 2.39, "formation_energy_ev_per_atom": 0.04, "bulk_modulus_gpa": 10.688, "shear_modulus_gpa": 5.282, "failures": [], "structure_from_the_learned_potential": {"cubic_cell_side_angstrom": 14.358, "positions_angstrom": {"As": [[8.207, 8.656, 10.394], [6.906, 13.998, 9.67], [6.813, 3.88, 7.24], [5.175, 7.525, 11.025], [4.589, 1.883, 11.674], [12.716, 13.455, 5.812], [4.358, 4.148, 4.534], [2.771, 11.426, 3.281], [10.169, 6.455, 12.42], [13.832, 3.026, 10.63], [2.876, 0.734, 0.109], [14.302, 4.869, 0.803], [9.977, 1.658, 4.727], [0.408, 6.247, 11.266], [0.099, 6.01, 7.573], [13.201, 7.7, 14.247]], "Se": [[1.979, 1.857, 2.054], [1.574, 12.83, 4.845], [13.854, 7.735, 5.989], [14.122, 11.508, 5.6], [8.326, 10.001, 3.869], [3.957, 1.691, 4.581], [14.255, 9.892, 14.261], [5.583, 11.087, 10.785], [12.311, 13.705, 3.434], [4.754, 0.212, 8.717], [9.536, 2.013, 13.448], [1.458, 9.447, 3.223], [5.47, 5.217, 10.33], [9.647, 8.556, 6.943], [12.09, 1.666, 3.587], [10.711, 11.074, 14.007], [1.523, 13.089, 0.054], [10.416, 9.122, 9.791], [4.996, 3.91, 12.704], [4.842, 7.194, 13.417], [5.177, 11.408, 8.35], [2.591, 5.948, 7.375], [12.311, 3.766, 8.898], [4.7, 14.129, 1.354], [3.403, 9.306, 6.439], [9.872, 6.941, 1.157], [9.854, 4.664, 1.836], [11.048, 3.217, 0.433], [2.115, 9.565, 11.64], [10.35, 13.823, 8.533], [5.535, 12.744, 13.998], [12.684, 2.111, 7.283], [5.487, 8.099, 2.733], [8.514, 1.316, 2.843], [8.691, 4.061, 10.54], [9.912, 6.072, 10.037], [6.073, 6.027, 7.97], [11.806, 8.092, 1.838], [14.156, 13.504, 8.976], [1.084, 11.599, 8.55], [7.393, 8.836, 7.287], [9.212, 12.258, 1.08], [11.069, 12.655, 12.352], [6.689, 4.355, 4.884], [4.381, 2.472, 9.304], [2.587, 7.22, 13.983], [12.305, 6.226, 5.105], [10.273, 2.445, 11.267], [0.015, 2.436, 0.895], [10.829, 12.274, 6.813], [2.511, 11.574, 10.454], [9.895, 4.06, 5.001], [1.443, 4.373, 10.115], [7.199, 14.048, 3.896], [0.961, 5.471, 2.924], [12.571, 14.324, 13.092], [3.077, 7.109, 5.446], [12.947, 4.775, 12.028], [8.394, 0.645, 7.992], [6.922, 1.161, 11.504], [5.863, 0.691, 5.522], [6.383, 5.974, 1.959], [7.218, 11.281, 7.331], [7.882, 11.009, 10.883], [1.958, 4.892, 13.876], [2.912, 7.898, 10.194], [0.337, 13.535, 12.438], [9.284, 4.124, 7.262], [11.856, 8.24, 12.291], [0.597, 2.105, 6.756], [13.855, 7.45, 9.363], [13.98, 10.445, 2.164], [1.326, 0.924, 8.694], [6.438, 9.772, 1.437], [4.768, 10.548, 14.189], [9.541, 8.15, 4.5], [4.552, 4.564, 2.114], [9.897, 11.712, 3.22], [8.29, 7.898, 12.747], [4.479, 10.472, 4.75], [13.774, 4.512, 4.373]]}}, "structure_relaxed_by_dft": {"cubic_cell_side_angstrom": 14.364, "positions_angstrom": {"As": [[8.419, 8.924, 10.383], [6.751, 13.51, 9.305], [7.082, 3.545, 7.382], [5.233, 7.992, 11.073], [4.503, 1.585, 11.098], [12.402, 13.618, 5.526], [4.479, 3.962, 4.824], [2.586, 11.72, 3.284], [10.297, 6.419, 12.328], [13.882, 2.872, 10.82], [2.774, 0.598, 0.192], [0.549, 5.096, 1.196], [10.157, 2.006, 4.648], [0.487, 6.109, 11.503], [14.355, 6.185, 7.693], [13.217, 7.621, 14.221]], "Se": [[1.684, 1.613, 2.073], [1.438, 13.019, 5.019], [13.852, 8.201, 6.54], [13.907, 11.74, 5.551], [8.622, 9.99, 3.726], [4.112, 1.527, 4.51], [14.188, 9.876, 14.346], [5.437, 10.563, 11.147], [12.283, 14.072, 3.153], [4.524, 13.995, 8.424], [9.351, 2.121, 13.481], [1.333, 9.687, 3.316], [4.547, 4.967, 9.818], [10.097, 8.638, 6.881], [12.315, 2.018, 3.568], [10.585, 11.159, 13.496], [1.55, 12.861, 14.351], [10.597, 9.307, 9.761], [5.119, 3.835, 11.809], [5.221, 7.269, 13.378], [5.111, 10.303, 8.483], [2.521, 6.188, 7.406], [12.408, 3.7, 9.064], [4.726, 14.21, 1.421], [3.046, 9.756, 6.379], [9.668, 6.977, 1.03], [9.592, 4.759, 1.867], [10.824, 3.272, 0.556], [1.999, 9.834, 11.772], [10.126, 13.22, 8.211], [5.362, 12.635, 14.142], [12.488, 2.067, 7.389], [5.454, 8.207, 3.154], [8.676, 1.568, 2.762], [8.814, 4.12, 10.44], [10.026, 6.141, 9.933], [6.461, 5.589, 8.6], [11.657, 8.023, 1.701], [13.827, 13.563, 9.184], [0.759, 11.682, 8.64], [7.832, 8.276, 7.089], [8.972, 11.993, 0.657], [11.103, 13.001, 12.146], [6.826, 4.181, 5.077], [4.324, 1.965, 8.725], [3.022, 7.444, 14.171], [13.092, 7.212, 4.461], [10.28, 2.496, 11.372], [0.183, 2.733, 0.656], [10.549, 12.162, 6.156], [2.415, 11.652, 10.313], [10.067, 4.386, 5.076], [1.43, 4.264, 10.219], [7.519, 14.152, 3.755], [1.661, 5.062, 3.354], [12.685, 0.042, 13.145], [2.892, 7.455, 5.534], [13.043, 4.658, 12.268], [8.354, 0.384, 7.934], [6.763, 0.701, 11.14], [6.043, 0.554, 5.407], [6.327, 6.13, 2.261], [7.02, 10.548, 7.262], [7.673, 10.978, 11.62], [2.358, 5.136, 13.998], [2.903, 8.103, 10.457], [0.399, 13.47, 12.407], [9.49, 4.059, 7.355], [11.916, 8.257, 12.284], [0.38, 1.923, 6.799], [13.88, 7.43, 9.675], [13.772, 10.449, 2.216], [1.063, 0.901, 8.853], [6.247, 9.808, 1.672], [4.353, 10.612, 0.358], [10.138, 8.357, 4.407], [4.615, 4.561, 2.407], [9.856, 11.84, 2.812], [8.421, 7.901, 12.628], [4.33, 10.806, 4.748], [13.877, 5.033, 4.426]]}}, "run_times": ["melt and quench on a learned NEP in LAMMPS, and an anneal on PET-MAD-S 1.6, 6 runs (97 to 104 atoms): 695 to 974 s each on 4 vCPUs (AMD EPYC, Intel Xeon).", "r²SCAN+rVV10 relaxation in VASP, 6 runs (97 to 104 atoms): 569 to 1,735 s each on 16 vCPUs (Intel Xeon).", "r²SCAN response to a field in VASP, with no result: 119 s on 16 vCPUs (AMD EPYC).", "r²SCAN+rVV10 elastic constants in VASP, 5 runs (97 to 104 atoms): 651 to 1,185 s each on 16 vCPUs (AMD EPYC, Intel Xeon).", "HSE06 levels in VASP, 3 runs (97 to 104 atoms): 146 to 251 s each on 16 vCPUs (AMD EPYC, Intel Xeon).", "r²SCAN optical spectrum in VASP, 3 runs (97 to 104 atoms): 524 to 769 s each on 16 vCPUs (AMD EPYC, Intel Xeon).", "r²SCAN response to a field in VASP, 2 runs (97 to 103 atoms): 1,177 to 1,914 s each on 16 vCPUs (AMD EPYC, Intel Xeon).", "r²SCAN+rVV10 force constants in VASP, 2 runs (97 to 103 atoms): 602 to 726 s each on 16 vCPUs (AMD EPYC)."]}